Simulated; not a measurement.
{"series": "Core levels of the products of the adsorption of the compounds M(NMe2)3 on α-cristobalite SiO₂(101) with 4.9 single silanols per nm²", "what_changes": "the central atom M", "about": "These values are gathered from the members' own records, and the series may have further members that aren't given here. A pair of members is compared in the methods that have both. The methods disagree on it if two put it in opposite orders, each by more than any stated margin, and it's otherwise too close to tell if one is within that margin. Signs are counted likewise. A percentage is null where the mean size is within the margin. Agreement between methods doesn't show that they're right.", "quantities": [{"quantity": "shift of the named atom's line from the free molecule's, in eV", "methods_and_checks": ["Plane-wave PAW DFT in VASP 6.6.1, as the difference of total energies with and without a core hole, corrected on a surface for the hole's periodic images. Each functional takes the same structure, which r²SCAN+rVV10 in our DFT code relaxed, mostly from a learned potential's proposal. Each element's binding energies are tied to one measured line, so the functionals' agreement on their size shows little, and it's their changes between members that test them. The runs have a frozen core, and on our test molecules r²SCAN's 2p shifts of Al, Si, P and S were on average 6 to 7% larger than all-electron PySCF's, by up to 0.6 eV, and some metals' were off by as large a share or more. A small shift whose initial- and final-state parts nearly cancel can be off by a larger one. A member with unlike atoms of an element gives the sort that its note names. Unless the quantity names an element, that atom can be of another element from one member to the next, as the one that binds comes first. Outside metals each face has its own zero, its vacuum level, so a change of binding energy between faces includes that of their potentials, and spectra wouldn't show it as it stands. Members can differ in their site and coverage, and their own records have the known errors."], "members": [{"member": "Al(NMe2)3", "note": "2p3/2 of Al in C6H19AlN3, bonded to 3 N, and to O of the surface; counted from free Al(NMe2)3's Al bonded to 3 N; its sort is unchecked against measurements", "r²SCAN": 0.38, "HSE06": 0.33, "PBEsol": 0.32}, {"member": "Ga(NMe2)3", "note": "2p3/2 of Ga in C6H19GaN3, bonded to 3 N, and to O of the surface; counted from free Ga(NMe2)3's Ga bonded to 3 N; its sort is unchecked against measurements", "r²SCAN": 0.55, "HSE06": 0.55, "PBEsol": 0.51}, {"member": "In(NMe2)3", "note": "3d5/2 of In in C6H20InN3, bonded to 3 N, and to 2 O of the surface; counted from free In(NMe2)3's In bonded to 3 N; its sort is unchecked against measurements", "r²SCAN": 0.58, "PBEsol": 0.49}, {"member": "Sb(NMe2)3", "note": "3d5/2 of Sb in C6H19N3Sb, bonded to 3 N, and to O of the surface; counted from free Sb(NMe2)3's Sb bonded to 3 N; its own record has a doubt; its sort is unchecked against measurements. Its energy was slow to settle, probably as electrons drifted into a level that the hole pulls down, so every functional's value may include some or all of that transfer.", "HSE06": 0.61, "PBEsol": 0.52}]}, {"quantity": "N 1s binding energy from the clean face's vacuum level, in eV", "methods_and_checks": ["Plane-wave PAW DFT in VASP 6.6.1, as the difference of total energies with and without a core hole, corrected on a surface for the hole's periodic images. Each functional takes the same structure, which r²SCAN+rVV10 in our DFT code relaxed, mostly from a learned potential's proposal. Each element's binding energies are tied to one measured line, so the functionals' agreement on their size shows little, and it's their changes between members that test them. The runs have a frozen core, and on our test molecules r²SCAN's 2p shifts of Al, Si, P and S were on average 6 to 7% larger than all-electron PySCF's, by up to 0.6 eV, and some metals' were off by as large a share or more. A small shift whose initial- and final-state parts nearly cancel can be off by a larger one. A member with unlike atoms of an element gives the sort that its note names. Unless the quantity names an element, that atom can be of another element from one member to the next, as the one that binds comes first. Outside metals each face has its own zero, its vacuum level, so a change of binding energy between faces includes that of their potentials, and spectra wouldn't show it as it stands. Members can differ in their site and coverage, and their own records have the known errors."], "members": [{"member": "Al(NMe2)3", "note": "1s of N in C6H19AlN3, bonded to 2 C and Al; the mean of 1 at 403.26 and 1 at 403.88 in r²SCAN; its sort is unchecked against measurements", "r²SCAN": 403.57, "HSE06": 403.6, "PBEsol": 403.71}, {"member": "Ga(NMe2)3", "note": "1s of N in C6H19GaN3, bonded to H, 2 C and Ga; its sort is unchecked against measurements", "r²SCAN": 406.4, "HSE06": 406.51, "PBEsol": 406.41}, {"member": "In(NMe2)3", "note": "1s of N in C6H20InN3, bonded to H, 2 C and In; its sort is unchecked against measurements", "r²SCAN": 406.12, "HSE06": 406.23, "PBEsol": 406.15}, {"member": "Sb(NMe2)3", "note": "1s of N in C6H19N3Sb, bonded to H, 2 C and Sb; its own record has a doubt; its sort is unchecked against measurements. Its energy was slow to settle, probably as electrons drifted into a level that the hole pulls down, so every functional's value may include some or all of that transfer.", "r²SCAN": 405.82, "HSE06": 405.89, "PBEsol": 405.89}], "agreement": {"margin": 0.1, "all methods": {"on_each_member's_sign": {"agree": 4, "disagree": 0}, "on_each_pair's_order": {"agree": 6, "disagree": 0}}, "HSE06 against r²SCAN": {"on_each_member's_sign": {"agree": 4, "disagree": 0}, "on_each_pair's_order": {"agree": 6, "disagree": 0}, "mean_difference": 0.08, "mean_absolute_difference_as_percent_of_the_mean_size": 0.0, "mean_absolute_difference_in_changes_between_members_as_percent_of_their_mean_size": 3.2}, "PBEsol against r²SCAN": {"on_each_member's_sign": {"agree": 4, "disagree": 0}, "on_each_pair's_order": {"agree": 6, "disagree": 0}, "mean_difference": 0.0625, "mean_absolute_difference_as_percent_of_the_mean_size": 0.0, "mean_absolute_difference_in_changes_between_members_as_percent_of_their_mean_size": 4.9}}}, {"quantity": "C 1s binding energy from the clean face's vacuum level, in eV", "methods_and_checks": ["Plane-wave PAW DFT in VASP 6.6.1, as the difference of total energies with and without a core hole, corrected on a surface for the hole's periodic images. Each functional takes the same structure, which r²SCAN+rVV10 in our DFT code relaxed, mostly from a learned potential's proposal. Each element's binding energies are tied to one measured line, so the functionals' agreement on their size shows little, and it's their changes between members that test them. The runs have a frozen core, and on our test molecules r²SCAN's 2p shifts of Al, Si, P and S were on average 6 to 7% larger than all-electron PySCF's, by up to 0.6 eV, and some metals' were off by as large a share or more. A small shift whose initial- and final-state parts nearly cancel can be off by a larger one. A member with unlike atoms of an element gives the sort that its note names. Unless the quantity names an element, that atom can be of another element from one member to the next, as the one that binds comes first. Outside metals each face has its own zero, its vacuum level, so a change of binding energy between faces includes that of their potentials, and spectra wouldn't show it as it stands. Members can differ in their site and coverage, and their own records have the known errors."], "members": [{"member": "Al(NMe2)3", "note": "1s of C in C6H19AlN3, bonded to 3 H and N; the mean of 4 at 291.18 and 2 at 291.84 in r²SCAN; its sort is unchecked against measurements", "r²SCAN": 291.4, "HSE06": 291.43, "PBEsol": 291.34}, {"member": "Ga(NMe2)3", "note": "1s of C in C6H19GaN3, bonded to 3 H and N; the mean of 4 at 291.35 and 2 at 291.90 in r²SCAN; its sort is unchecked against measurements", "r²SCAN": 291.53, "HSE06": 291.56, "PBEsol": 291.47}, {"member": "In(NMe2)3", "note": "1s of C in C6H20InN3, bonded to 3 H and N; the mean of 1 at 291.04 and 5 at 292.08 in r²SCAN; its sort is unchecked against measurements", "r²SCAN": 291.91, "HSE06": 291.96, "PBEsol": 291.83}, {"member": "Sb(NMe2)3", "note": "1s of C in C6H19N3Sb, bonded to 3 H and N; the mean of 4 at 291.29 and 2 at 291.76 in r²SCAN; its own record has a doubt; its sort is unchecked against measurements. At least one line's energy was slow to settle, probably as electrons drifted into a level that the hole pulls down, so every functional's value may include some or all of that transfer.", "HSE06": 291.46, "PBEsol": 291.49}]}, {"quantity": "shift from the substrate's own line, of a surface atom that the species has changed, in eV", "methods_and_checks": ["Plane-wave PAW DFT in VASP 6.6.1, as the difference of total energies with and without a core hole, corrected on a surface for the hole's periodic images. Each functional takes the same structure, which r²SCAN+rVV10 in our DFT code relaxed, mostly from a learned potential's proposal. Each element's binding energies are tied to one measured line, so the functionals' agreement on their size shows little, and it's their changes between members that test them. The runs have a frozen core, and on our test molecules r²SCAN's 2p shifts of Al, Si, P and S were on average 6 to 7% larger than all-electron PySCF's, by up to 0.6 eV, and some metals' were off by as large a share or more. A small shift whose initial- and final-state parts nearly cancel can be off by a larger one. A member with unlike atoms of an element gives the sort that its note names. Unless the quantity names an element, that atom can be of another element from one member to the next, as the one that binds comes first. Outside metals each face has its own zero, its vacuum level, so a change of binding energy between faces includes that of their potentials, and spectra wouldn't show it as it stands. Members can differ in their site and coverage, and their own records have the known errors."], "members": [{"member": "Al(NMe2)3", "note": "1s of surface O bonded to Si, and to Al of the species; its sort is unchecked against measurements", "r²SCAN": -1.22, "HSE06": -1.26, "PBEsol": -1.17}, {"member": "Ga(NMe2)3", "note": "1s of surface O bonded to Si, and to Ga of the species; its sort is unchecked against measurements", "r²SCAN": -1.1, "HSE06": -1.12, "PBEsol": -1.03}, {"member": "In(NMe2)3", "note": "1s of surface O bonded to Si, and to In of the species; its sort is unchecked against measurements", "r²SCAN": -1.97, "HSE06": -1.97, "PBEsol": -1.87}, {"member": "Sb(NMe2)3", "note": "1s of surface O bonded to Si, and to Sb of the species; its own record has a doubt; its sort is unchecked against measurements. Its energy was slow to settle, probably as electrons drifted into a level that the hole pulls down, so every functional's value may include some or all of that transfer.", "r²SCAN": -2.35, "HSE06": -2.38, "PBEsol": -2.2}], "agreement": {"margin": 0.1, "all methods": {"on_each_member's_sign": {"agree": 4, "disagree": 0}, "on_each_pair's_order": {"agree": 6, "disagree": 0}}, "HSE06 against r²SCAN": {"on_each_member's_sign": {"agree": 4, "disagree": 0}, "on_each_pair's_order": {"agree": 6, "disagree": 0}, "mean_difference": -0.0225, "mean_absolute_difference_as_percent_of_the_mean_size": 1.4, "mean_absolute_difference_in_changes_between_members_as_percent_of_their_mean_size": 2.9}, "PBEsol against r²SCAN": {"on_each_member's_sign": {"agree": 4, "disagree": 0}, "on_each_pair's_order": {"agree": 6, "disagree": 0}, "mean_difference": 0.0925, "mean_absolute_difference_as_percent_of_the_mean_size": 5.6, "mean_absolute_difference_in_changes_between_members_as_percent_of_their_mean_size": 7.3}}}]}